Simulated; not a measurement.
{"formula": "Ag6GeF12", "space_group": "R-3", "property": "phonon spectrum", "method": {"name": "harmonic phonons by finite displacements in r²SCAN", "program": "The DFT code for the forces and phonopy 4.13 for the interpolation, with our own scripts for the force constants and sums", "known_error": "In our tests on crystals that r²SCAN makes magnetic metals, the highest optical frequency at Γ, without any longitudinal shift, was typically 4% from the measured one and at worst 19% (12 crystals), but it gave a stable ferromagnet (hcp Co) a large imaginary mode in two programs."}, "notes": ["The force constants are from frozen waves at 4 distinct wavevectors, on a superlattice that is at least 13 Å across. The softest waves were calculated again with more k-points.", "The electrons are smeared by 0.15 eV, which weakens any anomaly that comes from the Fermi surface.", "The sums over the modes are given whether or not the crystal survives to each temperature, and leave out anharmonicity, thermal expansion, the electrons' part and the spins' part.", "The k-points can move a metal's low modes far: in our tests a denser mesh raised one by half in one metal, and made a large imaginary one real in another.", "The spectrum is that of this magnetic state, and weak moments that the real metal lacks could hide an instability.", "An instability that the Fermi surface causes between the calculated wavevectors could be missed, as could a weak one to a uniform strain.", "The Debye temperature is that of a Debye spectrum with the same mean frequency, and can lie far from the usual one, which rests on the sound waves.", "Wavevectors q are in the reciprocal axes of the conventional cell. After ≡ comes the shortest equivalent one.", "The remaining notes are on the crystal's structure and ground state.", "Without a U, r²SCAN can turn an insulating oxide or halide with moments into a metal.", "r²SCAN can give a metal moments that are too large, or that the real one lacks, and can choose the wrong order."], "caution": "Some of these results are doubtful; see the notes after them.", "values": {"has_imaginary_modes": false, "highest_frequency_cm-1": 597, "optical_frequencies_at_gamma_cm-1": [47, 47, 48, 49, 58, 60, 60, 66, 66, 69, 69, 75, 82, 82, 103, 108, 110, 110, 110, 126, 126, 128, 128, 141, 159, 159, 167, 195, 199, 199, 209, 220, 220, 221, 221, 245, 265, 300, 300, 313, 313, 313, 325, 326, 326, 346, 346, 387, 457, 457, 549, 562, 562, 597], "frequencies_at_zone_boundary_cm-1": {"q = (1/2, 0, 1/2)": [24, 29, 37, 40, 41, 49, 54, 55, 62, 62, 63, 66, 69, 75, 78, 78, 84, 93, 97, 107, 113, 116, 121, 124, 128, 147, 150, 156, 161, 166, 188, 195, 204, 207, 209, 210, 221, 224, 243, 268, 298, 303, 304, 312, 315, 325, 327, 328, 357, 365, 375, 446, 457, 551, 562, 570, 596], "q = (0, 1/2, 1)": [28, 34, 36, 40, 42, 46, 48, 51, 57, 60, 70, 73, 73, 75, 79, 81, 88, 94, 102, 105, 107, 120, 124, 125, 135, 139, 154, 154, 158, 164, 185, 193, 198, 205, 205, 212, 221, 229, 233, 274, 302, 303, 310, 310, 314, 326, 328, 328, 355, 370, 374, 441, 451, 555, 568, 570, 596], "q = (0, 0, 3/2) ≡ (0, 1, 1/2)": [35, 35, 36, 38, 44, 44, 53, 53, 58, 63, 63, 63, 68, 72, 72, 97, 97, 98, 98, 101, 102, 124, 124, 125, 142, 144, 144, 156, 163, 163, 184, 184, 198, 206, 206, 214, 222, 223, 223, 280, 302, 302, 311, 321, 321, 327, 329, 329, 351, 351, 387, 441, 441, 562, 570, 570, 595]}, "dispersion_cm-1": {"(ζ, 0, 0)": {"ζ = 0": [0, 0, 0, 47, 47, 48, 49, 58, 60, 60, 66, 66, 69, 69, 75, 82, 82, 103, 108, 110, 110, 110, 126, 126, 128, 128, 141, 159, 159, 167, 195, 199, 199, 209, 220, 220, 221, 221, 245, 265, 300, 300, 313, 313, 313, 325, 327, 327, 346, 346, 387, 457, 457, 549, 562, 562, 597], "ζ = 3/4*": [28, 31, 32, 35, 45, 48, 51, 55, 58, 60, 68, 69, 72, 76, 81, 83, 90, 97, 101, 104, 107, 121, 121, 126, 135, 144, 151, 155, 159, 162, 186, 194, 197, 206, 207, 211, 220, 222, 234, 276, 302, 304, 310, 312, 316, 326, 328, 328, 354, 357, 383, 444, 449, 557, 567, 570, 596], "ζ = 3/2": [28, 34, 36, 40, 42, 46, 48, 51, 57, 60, 70, 73, 73, 75, 79, 81, 88, 94, 102, 105, 107, 120, 124, 125, 135, 139, 154, 154, 158, 164, 185, 193, 198, 205, 205, 212, 221, 229, 233, 274, 302, 303, 310, 310, 314, 326, 328, 328, 355, 370, 374, 441, 451, 555, 568, 570, 596]}, "(ζ, ζ, 0)": {"ζ = 0": [0, 0, 0, 47, 47, 48, 49, 58, 60, 60, 66, 66, 69, 69, 75, 82, 82, 103, 108, 110, 110, 110, 126, 126, 128, 128, 141, 159, 159, 167, 195, 199, 199, 209, 220, 220, 221, 221, 245, 265, 300, 300, 313, 313, 313, 325, 327, 327, 346, 346, 387, 457, 457, 549, 562, 562, 597], "ζ = 1/3*": [25, 25, 36, 39, 44, 48, 50, 54, 58, 63, 66, 68, 72, 76, 77, 81, 87, 96, 97, 107, 112, 121, 122, 124, 131, 139, 148, 154, 161, 168, 187, 197, 201, 205, 206, 210, 222, 225, 238, 271, 302, 303, 306, 311, 312, 325, 327, 328, 362, 365, 372, 445, 453, 554, 566, 568, 596], "ζ = 1/2": [28, 34, 36, 40, 42, 46, 48, 51, 57, 60, 70, 73, 73, 75, 79, 81, 88, 94, 102, 105, 107, 120, 124, 125, 135, 139, 154, 154, 158, 164, 185, 193, 198, 205, 205, 212, 221, 229, 233, 274, 302, 303, 310, 310, 314, 326, 328, 328, 355, 370, 374, 441, 451, 555, 568, 570, 596]}, "(0, 0, ζ)": {"ζ = 0": [0, 0, 0, 47, 47, 48, 49, 58, 60, 60, 66, 66, 69, 69, 75, 82, 82, 103, 108, 110, 110, 110, 126, 126, 128, 128, 141, 159, 159, 167, 195, 199, 199, 209, 220, 220, 221, 221, 245, 265, 300, 300, 313, 313, 313, 325, 327, 327, 346, 346, 387, 457, 457, 549, 562, 562, 597], "ζ = 3/4*": [23, 23, 38, 45, 45, 46, 52, 52, 55, 64, 64, 65, 75, 75, 88, 88, 88, 88, 101, 107, 107, 119, 120, 120, 142, 142, 148, 159, 159, 161, 192, 196, 196, 206, 206, 210, 222, 222, 234, 275, 303, 303, 312, 314, 314, 325, 328, 328, 350, 350, 387, 449, 449, 555, 567, 567, 596], "ζ = 3/2": [35, 35, 36, 38, 44, 44, 53, 53, 58, 63, 63, 63, 68, 72, 72, 97, 97, 98, 98, 101, 102, 124, 124, 125, 142, 144, 144, 156, 163, 163, 184, 184, 198, 206, 206, 214, 222, 223, 223, 280, 302, 302, 311, 321, 321, 327, 329, 329, 351, 351, 387, 441, 441, 562, 570, 570, 595]}}, "density_of_states": {"bin_width_cm-1": 40, "percent_of_modes": [6, 20, 12, 11, 7, 11, 2, 9, 8, 3, 0, 4, 0, 2, 5]}, "mean_frequency_cm-1": 204, "mean_frequency_by_element_cm-1": {"Ag": 99, "Ge": 296, "F": 248}, "debye_temperature_of_the_mean_frequency_K": 391, "widest_gap_cm-1": 92, "branch_groups": [{"branches": 30, "range_cm-1": [0, 169], "kinetic_energy_percent": {"Ag": 54, "F": 42}}, {"branches": 9, "range_cm-1": [183, 245], "kinetic_energy_percent": {"F": 95}}, {"branches": 1, "range_cm-1": [265, 280], "kinetic_energy_percent": {"F": 70, "Ag": 30}}, {"branches": 8, "range_cm-1": [298, 329], "kinetic_energy_percent": {"F": 81, "Ge": 14}}, {"branches": 3, "range_cm-1": [346, 387], "kinetic_energy_percent": {"F": 83, "Ag": 17}}, {"branches": 2, "range_cm-1": [441, 457], "kinetic_energy_percent": {"F": 100}}, {"branches": 3, "range_cm-1": [549, 571], "kinetic_energy_percent": {"F": 73, "Ge": 27}}, {"branches": 1, "range_cm-1": [595, 597], "kinetic_energy_percent": {"F": 100}}], "zero_point_energy_meV_per_atom": 37.9, "vibrational_free_energy_meV_per_atom": {"50 K": 37, "100 K": 32, "200 K": 11, "298 K": -20, "600 K": -156, "1000 K": -395}, "vibrational_entropy_J_per_K_mol_atoms": {"50 K": 5.9, "100 K": 13.8, "200 K": 25.9, "298 K": 34.4, "600 K": 50.8, "1000 K": 63.3}, "isochoric_heat_capacity_J_per_K_mol_atoms": {"50 K": 8.4, "100 K": 14.4, "200 K": 20.2, "298 K": 22.4, "600 K": 24.2, "1000 K": 24.7}, "isochoric_specific_heat_at_298_K_J_per_g_K": 0.448, "mean_on_site_force_constant_N_per_m": {"Ag": 97, "Ge": 538, "F": 93}, "rms_displacement_along_one_axis_at_298_K_Å": null, "rms_displacement_along_one_axis_at_0_K_Å": null, "rms_displacement_by_axis_at_298_K_Å": null}, "structure": {"cell": {"a": 9.981, "c": 9.678}, "sites": [["Ag", "18f", 0.0423, 0.2475, 0.6513], ["Ge", "3a", 0, 0, 0], ["F", "18f", 0.0229, 0.2333, 0.3988], ["F", "18f", 0.06, 0.1701, 0.8939]], "relaxed_in": "r²SCAN", "starting_structure": "a calculated one from the Open Quantum Materials Database"}, "ground_state": {"method": "r²SCAN", "program": "dft", "energy_above_hull_meV_per_atom": 4, "magnetic_order": "ferromagnetic", "kind_of_order_is_decided_in_this_method": false}, "notes_on_the_results": {"notes": ["The zone's boundary is listed only where a wave doubles the cell. The softest mode there has 69% of its kinetic energy on Ag and 24% on F, and moves the atoms mostly perpendicular to c. F moves furthest.", "Every element moves unusually far, at least in one direction, so the interpolation may have made a sound branch too soft. So the displacements are unsettled and may be far off, and the sums at 50 to 200 K are less sure than the rest.", "It's calculated as a metal, without LO–TO splitting, so if the real crystal has a gap, the top of each band of modes may be too low.", "The forces are those of its calculated ferromagnetic order at 0 K.", "The dispersion's lines are in the reciprocal axes of the conventional cell, and run from Γ up to the wave that doubles the primitive cell. A point with * is interpolated, which is least sure for the lowest branches, and can make a real mode imaginary. Here the interpolation may well make the lowest modes too soft.", "The remaining notes are on the crystal's structure and ground state.", "The magnetic order is undecided, since the lowest states are too close to rank with confidence.", "The ground state's Fermi level lies about 0.3 eV below a gap of about 1.5 eV, with 2 holes between them for every 19 atoms."]}, "run_times": {"this_property": ["r²SCAN single point, 123 runs (spin-polarised): from 15 s (19 atoms, 160 k-points) to 7.2 min (38 atoms, 256 k-points) on 16 vCPUs, summing to 5.4 h.", "phonopy, phonon spectrum and thermal properties from given force constants (19 atoms): 2 s on 4 vCPUs (AMD EPYC).", "phonopy, phonon density of states from given force constants (19 atoms): 2 s on 4 vCPUs (AMD EPYC).", "phonopy, phonon dispersion from given force constants (19 atoms): 2 s on 4 vCPUs (AMD EPYC).", "Together these used 86 vCPU-hours."]}}